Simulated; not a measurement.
{"formula": "InAl3Te4", "space_group": "P6_3mc", "property": "lattice thermal conductivity", "of": {"temperature_K": 600}, "method": {"name": "the phonons' Boltzmann equation with three-phonon, four-phonon and isotope scattering, and wave-like tunnelling between branches, on forces from r²SCAN+rVV10", "program": "The DFT code, phono3py 4.13 and FourPhonon 1.3, with our own scripts for the force constants", "known_error": "In our test of r²SCAN+rVV10 near 300 K on 14 crystals of layers or chains, and none of molecules, it was typically a factor of 1.4 from the measured value, and mostly too high."}, "notes": ["In and Al are ordered here on sites with like surroundings, over which a real sample may mix them at random. The conductivity is the ordered model's. Scattering by disorder is left out, so the disordered alloy's may be several times lower, above all where it mixes unlike masses.", "The conductivity is a mean over directions, for the perfect lattice as it is at 0 K, whether or not that survives to this temperature.", "The force constants were fitted to the forces in 84 randomly displaced supercells, with Born charges found by perturbation theory with r²SCAN.", "Across weak bonds the value is the least sure: in three layered crystals, other random supercells moved it by 11 to 24%, and the ratio of the best direction to the worst by up to 37%.", "The strongest bonds set the cubic forces' share, which says little of a loosely held atom.", "The carriers' medians are weighted by the heat that each mode carries, and that of the free path needn't be the product of the other two. These medians follow whichever modes still carry the heat, so more scattering can raise them.", "The carriers' speed along a direction is only its part that way, and the figures that name no direction are of the mean.", "Branches are counted from the lowest at each wavevector.", "The phonons' mesh has 507 wavevectors, and a listed mode's share of the heat is that of all its equivalent wavevectors together. The modes nearest Γ also stand for the longer waves that the mesh misses, so their shares, and those of the lowest frequencies, depend on the mesh. The four-phonon rates are sampled at random, so the lifetime and share of a mode that is scattered mostly that way can be far off.", "Tunnelling between branches is in the conductivity, and is left out of the shares of the heat and of the medians.", "The grains' walls are taken to scatter every phonon. The values by axis within one grain include tunnelling.", "An element's sites are numbered in the order in which the structure lists them.", "Wavevectors q are in the reciprocal axes of the conventional cell.", "The values leave out spin–orbit coupling.", "The remaining notes are on the crystal's structure and ground state.", "Without spin–orbit coupling, a narrow gap in r²SCAN+rVV10 of a compound of Sb, Te, Hg or Tl can be too wide as well as too narrow."], "caution": "Some of these results are doubtful; see the notes after them.", "structure": {"cell": {"a": 4.131, "c": 34.981}, "sites": [["In", "2a", 0, 0, 0], ["Al", "2a", 0, 0, 0.0758], ["Al", "2b", "1/3", "2/3", 0.2494], ["Al", "2b", "1/3", "2/3", 0.3227], ["Te", "2a", 0, 0, 0.2138], ["Te", "2a", 0, 0, 0.3581], ["Te", "2b", "1/3", "2/3", 0.1113], ["Te", "2b", "1/3", "2/3", 0.9576]], "relaxed_in": "r²SCAN+rVV10", "starting_structure": "a calculated one, made by putting other elements into a structure from the Materials Project or the Crystallography Open Database and relaxing it with the learned potential PET-OMat"}, "values": {"conductivity_W_per_m_K": 4.1, "conductivity_by_axis_W_per_m_K": {"a": 6.0, "b": 6.0, "c": 0.27}, "isotopically_pure_conductivity_W_per_m_K": 4.3, "conductivity_in_100_nm_grains_W_per_m_K": 2.9, "conductivity_by_axis_within_one_100_nm_grain_W_per_m_K": {"a": 4.3, "b": 4.3, "c": 0.18}, "frequency_below_which_heat_is_carried_in_100_nm_grains_cm-1": {"50%": 59, "90%": 90}, "percent_of_heat_by_the_lowest_three_branches_in_100_nm_grains": 13, "lattice_thermal_diffusivity_mm2_per_s": 3.3, "isochoric_heat_capacity_MJ_per_m3_K": 1.26, "heat_carriers": {"median_free_path_nm": 32, "median_speed_km_per_s": 1.6, "median_lifetime_ps": 15, "percent_of_heat_capacity_that_carries_half_the_heat": 4.4}, "heat_carriers_along_the_best_direction": {"median_speed_km_per_s": 1.4, "median_lifetime_ps": 15, "percent_of_heat_capacity_that_carries_half_the_heat": 2.9}, "heat_carriers_along_the_worst_direction": {"median_speed_km_per_s": 1.2, "median_lifetime_ps": 33, "percent_of_heat_capacity_that_carries_half_the_heat": 0.09}, "frequency_below_which_heat_is_carried_cm-1": {"50%": 52, "90%": 87}, "percent_of_heat_by_frequency_cm-1": {"0 to 20": 10, "20 to 30": 14, "30 to 40": 9, "40 to 50": 14, "50 to 60": 11, "60 to 70": 12, "70 to 80": 15, "80 to 90": 7, "90 to 100": 3, "over 100": 5}, "percent_of_heat_by_branch": {"1": 5, "2": 6, "3": 6, "4": 4, "5": 4, "6": 4, "7 to 48": 71}, "modes_that_carry_the_most_heat": [{"branch": 3, "at": "q = (1/13, 0, 1/3)", "equivalent_wavevectors": 12, "frequency_cm-1": 17, "speed_km_per_s": 2.0, "lifetime_ps": 80, "percent_of_heat": 3.0}, {"branch": 8, "at": "q = (1/13, 0, 0)", "equivalent_wavevectors": 6, "frequency_cm-1": 27, "speed_km_per_s": 3.1, "lifetime_ps": 54, "percent_of_heat": 2.9}, {"branch": 2, "at": "q = (1/13, 0, 0)", "equivalent_wavevectors": 6, "frequency_cm-1": 16, "speed_km_per_s": 2.0, "lifetime_ps": 120, "percent_of_heat": 2.8}, {"branch": 8, "at": "q = (1/13, 0, 1/3)", "equivalent_wavevectors": 12, "frequency_cm-1": 27, "speed_km_per_s": 2.6, "lifetime_ps": 31, "percent_of_heat": 2.0}, {"branch": 1, "at": "q = (1/13, 0, 1/3)", "equivalent_wavevectors": 12, "frequency_cm-1": 12, "speed_km_per_s": 1.7, "lifetime_ps": 34, "percent_of_heat": 1.1}, {"branch": 7, "at": "q = (2/13, 1/13, 1/3)", "equivalent_wavevectors": 24, "frequency_cm-1": 47, "speed_km_per_s": 2.0, "lifetime_ps": 19, "percent_of_heat": 0.9}, {"branch": 11, "at": "q = (1/13, 0, 1/3)", "equivalent_wavevectors": 12, "frequency_cm-1": 33, "speed_km_per_s": 3.1, "lifetime_ps": 14, "percent_of_heat": 0.9}, {"branch": 8, "at": "q = (2/13, 1/13, 1/3)", "equivalent_wavevectors": 24, "frequency_cm-1": 47, "speed_km_per_s": 1.9, "lifetime_ps": 18, "percent_of_heat": 0.9}], "heat_capacity_weighted_anharmonic_linewidth_percent_of_frequency": 1.7, "cubic_forces_at_classical_thermal_displacements_percent_of_harmonic": 26, "four_phonon_percent_of_heat_carrying_phonons_scattering": 23, "tunnelling_percent_of_conductivity": 1}, "ground_state": {"method": "r²SCAN+rVV10", "program": "dft", "energy_above_hull_meV_per_atom": 15, "magnetic_order": "none"}, "notes_on_the_results": {"notes": ["The conductivity would be 53% higher without four-phonon scattering, and 12% lower in the relaxation-time approximation. The rise without four-phonon scattering is more than those collisions' share suggests, partly since it rests on modes with little other scattering, which are sampled coarsely.", "Our own correction for the longest sound waves, which phono3py's mesh samples poorly, gives 6% of the conductivity.", "By the fitted force constants, the lowest optical mode at Γ is 11 cm⁻¹, moving the atoms mostly perpendicular to c, with 65% of its kinetic energy on Te (31% on Te4 and 27% on Te3) and 28% on In; and the lowest mode of the waves that double the cell, at A, is 6 cm⁻¹, moving the atoms mostly perpendicular to c, with 72% of its kinetic energy on Te (19% on Te4 and 18% on Te3), 17% on In and 11% on Al. Under 40 cm⁻¹ the fit can be off by tens of cm⁻¹, and can hide a weak instability. A mode can be low because its atoms are heavy, so these shares needn't show which atom is held most loosely.", "In its harmonic spectrum, by frozen waves, a mode at Γ or on the zone's boundary is too soft, beside the calculation's noise, to be sure of its frequency or that it's real."]}, "run_times": {"this_property": ["Drawing of randomly displaced supercells: 2 s on 4 vCPUs (Intel Xeon).", "r²SCAN+rVV10 single point, 88 runs: from 10 s (48 atoms, 9 k-points) to 62 s (80 atoms, 12 k-points) on 16 vCPUs, summing to 44 min.", "r²SCAN DFPT permittivity and Born charges with their ground state (16 atoms, 49 k-points, 162-point k-mesh for the density and further k-points of its own for the field's response): 1.7 min on 16 vCPUs (Intel Xeon).", "phono3py and FourPhonon, phonon Boltzmann transport with three-phonon scattering and randomly sampled four-phonon processes, after a fit of force constants to given forces (16 atoms, 507 three-phonon q-points): 7.4 min on 16 vCPUs (AMD EPYC).", "Together these used 14 vCPU-hours."]}}